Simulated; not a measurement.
{"formula": "C2H7N", "space_group": "P2_1/c", "property": "effective masses", "method": {"name": "r²SCAN+rVV10 without spin–orbit coupling or phonons, as the bare bands' conductivity masses, averaged over each edge's carriers at 300 K", "program": "The DFT code and BoltzTraP2 26.3.1"}, "notes": ["A carrier's mass is the harmonic mean over directions.", "The distance to the next band is the least at one k-point, among the states within 0.1 eV of the edge.", "Coordinates of k are in the reciprocal axes of the conventional cell.", "The remaining notes are on the crystal's structure and ground state.", "In a crystal of molecules, the gap in r²SCAN+rVV10 was typically 35 to 45% narrower than by G₀W₀ in our tests."], "caution": "Some of these results are doubtful; see the notes after them.", "values": {"electron_mass_mₑ": 2.3, "electron_masses_by_direction_mₑ": {"at 4° from [10−1]": 1.3, "along b": 3.3, "at 16° from [101]": 5.1}, "electron_density_of_states_mass_mₑ": 3.7, "effective_density_of_conduction_states_at_300_K_per_cm3": 1.8e+20, "conduction_bottom_at": "Γ", "distance_to_the_next_conduction_band_eV": 0.36, "hole_mass_mₑ": 9.7, "hole_masses_by_direction_mₑ": {"along b": 6.0, "at 5° from the normal to the bc plane": 9.0, "at 5° from c": 29}, "hole_density_of_states_mass_mₑ": 13, "effective_density_of_valence_states_at_300_K_per_cm3": 1.1e+21, "valence_top_at": "near k = (0.37, 0, −0.39)", "distance_to_the_next_valence_band_eV": 0.0}, "structure": {"cell": {"a": 8.744, "b": 5.023, "c": 7.135, "beta": 114.27}, "sites": [["C", "4e", 0.1958, 0.1213, 0.2832], ["C", "4e", 0.2357, 0.6225, 0.6843], ["H", "4e", 0.0676, 0.1911, 0.1946], ["H", "4e", 0.1477, 0.7165, 0.1727], ["H", "4e", 0.2096, 0.0758, 0.4391], ["H", "4e", 0.2166, 0.5745, 0.5266], ["H", "4e", 0.2814, 0.2157, 0.7922], ["H", "4e", 0.4304, 0.7558, 0.9418], ["H", "4e", 0.4879, 0.5746, 0.7927], ["N", "4e", 0.4073, 0.7233, 0.7917]], "relaxed_in": "r²SCAN+rVV10", "starting_structure": "a measured one from the Crystallography Open Database"}, "ground_state": {"method": "r²SCAN+rVV10", "program": "dft", "energy_above_hull_meV_per_atom": 60, "magnetic_order": "none"}, "notes_on_the_results": {"notes": ["The remaining notes are on the crystal's structure and ground state.", "Its volume ends 11% smaller than in the measured structure from which it began. The calculation leaves out thermal and zero-point expansion."], "on_the_method": {"known_error": "We have no test on crystals of molecules or on bands as narrow as its holes', whose masses depend strongly on the functional, and whose real carriers often hop as small polarons."}}, "run_times": {"this_property": ["r²SCAN+rVV10 single point with band energies, 7 runs (40 atoms, 36 k-points): from 5 s (bands at 63 k-points) to 40 s (bands at 320 k-points) on 16 vCPUs, summing to 98 s.", "BoltzTraP2, band interpolation and Boltzmann transport (40 atoms, 5 bands, 612 irreducible k-points): 32 s on 4 vCPUs (AMD EPYC).", "Together these used 28 vCPU-minutes."]}}